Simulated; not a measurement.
{"formula": "RhPtZn", "space_group": "Pm", "property": "optical response and colour of a metal", "method": {"name": "r²SCAN", "program": "dft", "known_error": "In our tests on 21 metals, its reflectance near 633 nm missed the measured one by 4 percentage points in the median, but by 19 to 28 in copper, TiN and AuAl₂, and in an earlier test by 38 in VN."}, "notes": ["The spectrum is that of independent particles, without local fields or spin–orbit coupling. The free electrons' damping isn't calculated, but taken as 0.1 eV. The transitions between bands are smeared by 0.1 eV, and their lifetimes, which would smooth peaks and dips, are left out.", "A reflectance is a flat surface's at normal incidence, and the colour is that of its mirror reflection in daylight. They and ε are means over polarisations. The film is free-standing and has that mean ε, and the sunlight is AM1.5G. The sphere is far smaller than the wavelength, and a value for a range is a mean over photon energy.", "The lowest plasmon is taken as the first energy at which ε₁ rises through zero with an ε₂ under 2, or under 5 if that zero is sharp. The strongest peak of energy loss can lie far higher. Over 8 eV ε₁ often grazes zero, so the plasmon can be many eV wide, and another zero could have counted. Its energy hasn't been tested against measurement."], "values": {"unscreened_plasma_energy_of_free_electrons_eV": 5.73, "least_unscreened_plasma_energy_over_polarisations_eV": 4.79, "polarisation_of_plasmon_and_onset": "in the direction in which the crystal conducts best", "lowest_plasmon_eV": 21.93, "interband_onset_eV": null, "reflectance_percent": {"450 nm": 59, "550 nm": 65, "633 nm": 70, "650 nm": 71}, "permittivity_at_633_nm": {"ε1": -14, "ε2": 20}, "interband_ε2": {"0.5 eV": 118, "0.75 eV": 63, "1 eV": 46, "1.25 eV": 37, "1.5 eV": 29, "2 eV": 19, "3 eV": 12, "5 eV": 5.7}, "plasmonic_quality_−ε1/ε2_at_633_nm": 0.67, "colour_CIELAB": {"L*": 85, "a*": 1, "b*": 5, "C*": 6}, "sunlight_absorbed_by_an_opaque_piece_percent": 29, "daylight_through_a_10_nm_film_percent": 22, "width_of_hyperbolic_range_eV": 0.0, "absorption_of_a_small_sphere_in_water_um2_per_um3": {"400 to 700 nm": 16, "700 to 1350 nm": 3.2}, "mean_interband_ε2_from_800_to_2500_nm": 52}, "structure": {"cell": {"a": 4.596, "b": 2.782, "c": 6.695, "beta": 99.67}, "sites": [["Rh", "1a", 0, 0, 0], ["Rh", "1a", 0.2627, 0, 0.6614], ["Pt", "1a", 0.5179, 0, 0.3126], ["Pt", "1b", 0.7652, 0.5, 0.6641], ["Zn", "1b", 0.0261, 0.5, 0.3337], ["Zn", "1b", 0.4924, 0.5, 0.9829]], "relaxed_in": "r²SCAN", "starting_structure": "a calculated one from the Open Quantum Materials Database"}, "ground_state": {"method": "r²SCAN", "program": "dft", "energy_above_hull_meV_per_atom": 83, "magnetic_order": "none"}, "notes_on_the_results": {"notes": ["The free electrons' plasma energy is 5.73 eV (6.7 along b, 5.6 at 20° from a and 4.8 at 29° from c). The plasmon is given for light polarised in the direction in which the crystal conducts best. That polarisation's ε₁ first rises through zero at 5.51 eV, but with an ε₂ of 4.8 that is too damped to count as a plasmon. With such a loss a zero counts only if its width is under a fifth of its energy, and this one's width is 3.75 eV. The lowest zero that is sharp, or has little loss, is the plasmon at 21.93 eV.", "For light polarised in the direction in which the crystal conducts best, the ε₂ of the transitions between bands is already over 1 at 0.3 eV, the lowest energy that is looked at, so no onset is given. A clear window, in which it stays under 1 just above the plasmon, is looked for only where the plasmon lies under 5 eV.", "At 633 nm, depending on the polarisation, the reflectance runs from 69 to 71%, a contrast of 3 points by the unrounded values.", "The absorption of a small sphere of it in water has no strong, clear peak between 0.5 and 5 eV, but rises to 83 μm² per μm³ by 5 eV. The sphere's plasmon needs ε₁ near −3.5 and a small ε₂.", "From 5.51 eV to 8 eV, the highest that is looked at, ε₁ is negative for one polarisation and positive for another. But to count as hyperbolic it has to be larger in size than ε₂ in both, and no such range is 0.05 eV wide. Within that stretch it comes nearest at 5.89 eV, where ε is −0.76 + 4.8i at 5° from a and 0.76 + 4.9i along b."]}, "run_times": {"this_property": ["r²SCAN single point with independent-particle optics (6 atoms, 700 k-points, 350-point k-mesh for the optics, 96 bands, k·p interpolation between the k-points): 2.0 min on 4 vCPUs (Intel Xeon)."]}}